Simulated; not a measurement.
{"formula": "Rb4In2S5", "space_group": "P-1", "property": "band gap under pressure", "method": {"name": "r²SCAN+rVV10, from cells of slightly less and more volume with the shape and atoms relaxed, at 0 K", "program": "dft", "known_error": "In our tests of r²SCAN on nine mostly stiff crystals without moments, the gap's dE/d ln V was on average 1.0 eV from the measured one and its dE/dP 7 meV per GPa, though a soft crystal's error per GPa can be many times that."}, "notes": ["The remaining notes are on the crystal's structure and ground state.", "The gap in r²SCAN+rVV10 is typically 20 to 30% too narrow, by our tests."], "caution": "Some of these results are doubtful; see the notes after them.", "structure": {"cell": {"a": 7.529, "b": 9.31, "c": 10.845, "alpha": 73, "beta": 70.46, "gamma": 85.87}, "sites": [["Rb", "2i", 0.0059, 0.2891, 0.4136], ["Rb", "2i", 0.0399, 0.6845, 0.0479], ["Rb", "2i", 0.27, 0.9716, 0.1616], ["Rb", "2i", 0.3813, 0.3204, 0.5887], ["In", "2i", 0.3761, 0.9078, 0.6714], ["In", "2i", 0.4698, 0.5041, 0.159], ["S", "2i", 0.2279, 0.0221, 0.8498], ["S", "2i", 0.2397, 0.6102, 0.3197], ["S", "2i", 0.2847, 0.0196, 0.4588], ["S", "2i", 0.3002, 0.6319, 0.7325], ["S", "2i", 0.3251, 0.3407, 0.0694]], "relaxed_in": "r²SCAN+rVV10", "starting_structure": "a calculated one from the Materials Project"}, "values": {"gap_slope_with_pressure_meV_per_GPa": 19.4, "gap_slope_with_log_volume_eV": -0.41, "least_direct_gap_slope_with_log_volume_eV": -0.41, "hydrostatic_bulk_modulus_GPa": 21.1}, "ground_state": {"method": "r²SCAN+rVV10", "program": "dft", "energy_above_hull_meV_per_atom": 1, "band_gap_eV": 2.55, "magnetic_order": "none"}, "notes_on_the_results": {"notes": ["With 2% less and more volume (steps of 0.02 in ln V), and the shape and atoms relaxed, the pressure changes by +0.44 and −0.40 GPa, which is a bulk modulus of 21.1 GPa. Each 1% of volume changes a by 0.50%, b by 0.28% and c by 0.20%, and the angles too.", "The r²SCAN+rVV10 gap changes by +8 meV when squeezed and by −9 meV when stretched, so dE/d ln V is −0.41 eV and dE/dP is 19.4 meV per GPa.", "The gap stays direct, so the least direct gap has nearly the same slope.", "A slope of under 1 eV in the volume is within the method's error, so even its sign is unsure."]}, "run_times": {"this_property": ["r²SCAN+rVV10 relaxation in a fixed cell, 11 runs (22 atoms, 60 k-points): from 29 s (3 steps) to 52 s (5 steps) on 16 vCPUs (AMD EPYC), summing to 7.6 min.", "r²SCAN+rVV10 single point with band energies, 3 runs (22 atoms, 18 k-points, bands at 64 k-points): 14 to 20 s each on 16 vCPUs (AMD EPYC), summing to 52 s.", "Together these used 2.3 vCPU-hours."]}}